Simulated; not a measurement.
{"formula": "Li4CuOsO6", "space_group": "C2", "property": "Bader charges", "method": {"name": "r²SCAN+U (U = 3 eV on Cu), with Bader's analysis of the density", "program": "our DFT code", "known_error": "In our tests on over 100 crystals, our DFT code's and VASP's mean charges of an element differed by 0.01 e in the median, and by about 0.3 e at most, in perchlorates, where our DFT code's match a calculation with all the electrons."}, "notes": ["Sites are numbered by element in the order of the structure's list, and are given only where an element's atoms differ by 0.05 e or more.", "A Bader charge is not an oxidation state: in a salt it's usually smaller, and in an alloy it also counts how the atoms share the space.", "Our own script averages the atoms' charges, and gives any maximum of the density on a bond between two like atoms of a non-metal or metalloid to those atoms.", "The values leave out spin–orbit coupling.", "The remaining notes are on the crystal's structure and ground state.", "The magnetic orders were compared without spin–orbit coupling, which is strong on Os, and can change which is lowest.", "r²SCAN+U can choose the wrong magnetic order, or give one to a crystal that really has none."], "caution": "The crystal's structure or ground state is in some doubt; see the notes after the results.", "values": {"mean_charges_e": {"Li": 0.9, "Cu": 1.18, "Os": 2.51, "O": -1.22}, "charges_of_unlike_sites_e": {"O1": -1.24, "O2": -1.24, "O3": -1.18}, "mean_basin_volumes_Å3": {"Li": 2.9, "Cu": 8.8, "Os": 9.8, "O": 13.0}}, "structure": {"cell": {"a": 5.308, "b": 8.613, "c": 5.177, "beta": 113.66}, "sites": [["Li", "2a", 0, 0, 0], ["Li", "2a", 0, 0.3227, 0], ["Li", "2a", 0, 0.6609, 0], ["Li", "2b", 0, 0.1517, 0.5], ["Cu", "2b", 0, 0.8272, 0.5], ["Os", "2b", 0, 0.4855, 0.5], ["O", "4c", 0.2338, 0.4873, 0.2844], ["O", "4c", 0.2254, 0.6519, 0.7338], ["O", "4c", 0.2267, 0.3388, 0.7525]], "relaxed_in": "r²SCAN+U (U = 3 eV on Cu)", "starting_structure": "a calculated one from the Open Quantum Materials Database"}, "ground_state": {"method": "r²SCAN+U", "program": "our DFT code", "energy_above_hull_meV_per_atom": 28, "magnetic_order": "antiferromagnetic"}, "notes_on_the_results": {"notes": ["The remaining notes are on the crystal's structure and ground state.", "The crystal has moments on Os, which has no U, and in our tests on such compounds so narrow a gap in r²SCAN+U was typically a seventh of HSE06's."]}, "run_times": {"this_property": ["Our DFT code, r²SCAN+U single point with Bader charges (24 atoms, 256 k-points, spin-polarised): 80 s on 16 vCPUs (Intel Xeon)."]}}